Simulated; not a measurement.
{"what": "The passage of one Pb atom through monolayer 1H-MoSe₂ with a vacancy of one Mo and three of its Se neighbours (cut from the upper face).", "series": ["Metals through monolayer 1H-MoSe₂ with a vacancy of one Mo and three of its Se neighbours (cut from the upper face) (the metal changes)", "Pb through openings in monolayer 1H-MoSe₂ (the opening changes)"], "method": "Plane-wave PAW DFT in our DFT code, with a smooth cutoff about 450 eV, Gaussian smearing of 0.01 eV, a dipole correction and a search for lower electronic states at each minimum and top. Structures, and every value that names no other method, are from r²SCAN+rVV10 on Γ alone, at its own lattice constant. The values of HSE06+rVV10, rev-vdW-DF2, RPBE are single points at those structures, and not their own minima or saddles. HSE06's rVV10 has our DFT code's own fitted damping. RPBE has no dispersion. Each value under energies includes the change that r²SCAN+rVV10 gave on a Γ-centred 3×3 k-mesh. The periodic cell is neutral, with one guest, and the sheet free-standing, with no substrate, metal film or field. Energies are static, with no zero-point or thermal terms, and with collinear spin and no spin–orbit coupling.", "search": "The learned potential PET-MAD-S 1.6 proposed the structures: it dropped the atom on up to ten spots of each face (or of one, where they're alike) and put it at 16 random places in the sheet, all within 2.5 Å of the defect's middle, and relaxed 12 ways through, of which 1 had its minima relaxed in DFT. The minima and tops given here were then relaxed in r²SCAN+rVV10, with every atom free and the cell fixed, the tops by a climbing elastic band. The atom was also dropped into the widest channel, and straight over the potential's best landing, in r²SCAN+rVV10 itself. The path is the lowest over all those hops, which may be joined through copies by symmetry. Hops that looked far lower than the highest weren't climbed. No path was tried on which the atom stays behind in place of one of the sheet's, so a lower route may exist.", "lab_check": "The barriers are unchecked, as we found no measured one for a metal's passage through a known opening. Against related measurements, mostly on supported sheets or bulk crystals, r²SCAN+rVV10 missed two of our marks. Taking a top under the free atom's energy plus 0.3 eV as passable, it gave 4 of 5 reported outcomes (3 of them inferred with DFT's help), but not the only one that was blocked, Au at bilayer silica. For K on graphene it gave a binding 46% (0.46 eV) stronger, and a height just over 7% lower, than those on graphite, against marks of 25% and 7%. It met our marks on 6 bond lengths in graphene's holes (1.2% off on average; 4 are EXAFS fits of N-doped carbon powders) and on adatoms' sites and magnetism (5 of 6 right, but not Co's site).", "known_errors": "The search can miss a lower path or minimum. A second one, with other random starts and twice the effort, moved 5 of 58 random cases' barriers by over 0.1 eV: one down by 0.4 eV (53%), and four up by 8 to 14%. Another learned potential led DFT to a barrier over 0.1 eV lower in 2 of 27 (by 4 to 5%), and to such a deeper minimum in 1 of 28 (by 7% of its binding). Cells about twice as large moved 10 barriers by 0.05 eV on average (1.5% of their mean, but 45% of the smallest), and their binding energies by up to 7%, though the cases that depend most on the k-mesh weren't among them. In 4 cases VASP, on the same structures, differed by up to 0.02 eV in the barrier (at most 8%) and up to 0.13 eV in the binding energy (29% of that one).", "definitions": "A minimum counts if the guest has pulled none of the sheet's atoms from its place and lies within 3.3 Å of the defect's axis, or else only where no other was found. A landing is the lowest such one that an atom dropped from that side relaxed into, which can lie within the sheet, or at which the proposed paths stopped at over 2.2 Å from the middle on that side, if the way from there has the same top. A barrier is the path's top over that landing, so it leaves out the energy to get away again afterwards. The binding energy is the free atom's and the empty sheet's, less that of the deepest minimum that counts, which needn't lie on the path. A height is over the sheet's middle plane, as that lies about the atom. The solid metal is fcc Pb.", "empty_sheet": {"cell": "Mo26Se51", "unstrained_lattice_constant_A": 3.304, "faces_are_alike": false, "widest_straight_channel_radius_to_the_nuclei_A": 1.8, "cell_moment_muB": {"r²SCAN+rVV10": 0.0, "HSE06+rVV10": 0.0, "rev-vdW-DF2": 0.0, "RPBE": 0.0}, "highest_filled_and_lowest_empty_level_from_the_upper_vacuum_eV": {"r²SCAN+rVV10": [-5.38, -4.5], "HSE06+rVV10": [-5.7, -4.41]}, "about": "This is the lowest form that was found from starts near the plain cut. One whose atoms have hopped to other sites could be lower.", "largest_move_as_the_opening_relaxed_A": 2.61, "rebuilt": "Its lowest form that was found, which is used here, has moved one Se from a height of -1.7 to 0.9 Å."}, "free_atom_moment_muB": {"r²SCAN+rVV10": 2.0, "HSE06+rVV10": 2.0, "rev-vdW-DF2": 2.0, "RPBE": 2.0}, "outcome": "In r²SCAN+rVV10 the cell's moment is 2 μB at the upper landing and 0 at the top, so the barrier assumes that the spin changes freely on the way. In r²SCAN+rVV10 the opening holds the atom 2.1 eV more tightly than the perfect sheet does, so getting away costs more than passing.", "energies": {"barrier_from_above_eV": {"r²SCAN+rVV10": 1.15, "HSE06+rVV10": 1.09, "rev-vdW-DF2": 0.97, "RPBE": 0.95}, "barrier_from_below_eV": {"r²SCAN+rVV10": 1.13, "HSE06+rVV10": 1.04, "rev-vdW-DF2": 0.96, "RPBE": 0.94}, "binding_energy_eV": {"r²SCAN+rVV10": 3.12, "HSE06+rVV10": 3.43, "rev-vdW-DF2": 3.03, "RPBE": 2.21}, "top_over_the_free_atom_eV": {"r²SCAN+rVV10": -1.97, "HSE06+rVV10": -2.33, "rev-vdW-DF2": -2.06, "RPBE": -1.26}, "deepest_minimum_over_the_solid_metal_eV": {"r²SCAN+rVV10": -0.02}, "top_over_the_solid_metal_eV": {"r²SCAN+rVV10": 1.13}, "deepest_minimum_over_an_adatom_on_the_perfect_sheet_eV": {"r²SCAN+rVV10": -2.07, "HSE06+rVV10": -2.35, "rev-vdW-DF2": -1.95, "RPBE": -1.66}, "top_over_an_adatom_on_the_perfect_sheet_eV": {"r²SCAN+rVV10": -0.91, "HSE06+rVV10": -1.26, "rev-vdW-DF2": -0.98, "RPBE": -0.71}}, "agreement": {"barrier_from_above": "The 4 functionals span 0.20 eV (17% of r²SCAN+rVV10's value), and agree on the sign.", "binding_energy": "The 4 functionals span 1.22 eV (39% of r²SCAN+rVV10's value), and agree on the sign.", "top_over_the_free_atom": "The 4 functionals span 1.07 eV (54% of r²SCAN+rVV10's value), and agree on the sign."}, "rates": {"about": "log₁₀ of the passages a second of an atom at the upper landing, by Arrhenius's law with an assumed, and not calculated, attempt frequency of 10¹³ per second. It leaves out getting away on the far side, and the atom's leaving by easier ways.", "at_100_C": {"r²SCAN+rVV10": -2.5, "HSE06+rVV10": -1.7, "rev-vdW-DF2": -0.1, "RPBE": 0.2, "spread_in_decades": 2.7}, "at_400_C": {"r²SCAN+rVV10": 4.4, "HSE06+rVV10": 4.8, "rev-vdW-DF2": 5.7, "RPBE": 5.9, "spread_in_decades": 1.5}}, "landing_from_above": {"height_A": 2.2, "nearest_neighbours_A": {"Mo": [2.99, 3.02]}, "guest_hirshfeld_moment_muB": 0.18, "guest_bader_charge_e": 0.56, "largest_move_of_a_sheet_atom_A": 0.38, "cell_moment_muB": {"r²SCAN+rVV10": 2.0, "HSE06+rVV10": 0.0, "rev-vdW-DF2": 2.0, "RPBE": 2.0}, "highest_filled_and_lowest_empty_level_from_the_upper_vacuum_eV": {"r²SCAN+rVV10": [-5.02, -4.59], "HSE06+rVV10": [-5.26, -4.47]}}, "landing_from_below": {"height_A": -2.51, "nearest_neighbours_A": {"Mo": [3.02, 3.02]}, "guest_hirshfeld_moment_muB": 0.21, "guest_bader_charge_e": 0.58, "largest_move_of_a_sheet_atom_A": 0.4, "cell_moment_muB": {"r²SCAN+rVV10": 2.0, "HSE06+rVV10": 0.0, "rev-vdW-DF2": 2.0, "RPBE": 2.0}, "highest_filled_and_lowest_empty_level_from_the_upper_vacuum_eV": {"r²SCAN+rVV10": [-5.19, -4.77], "HSE06+rVV10": [-5.4, -4.66]}}, "top_of_the_path": {"height_A": -0.82, "nearest_neighbours_A": {"Se": [2.68, 2.7], "Mo": [2.82, 2.97]}, "guest_hirshfeld_moment_muB": 0.01, "guest_bader_charge_e": 0.45, "largest_move_of_a_sheet_atom_A": 1.21, "cell_moment_muB": {"r²SCAN+rVV10": 0.0, "HSE06+rVV10": 0.0, "rev-vdW-DF2": 0.0, "RPBE": 0.0}, "highest_filled_and_lowest_empty_level_from_the_upper_vacuum_eV": {"r²SCAN+rVV10": [-5.37, -4.85], "HSE06+rVV10": [-5.64, -4.75]}, "energy_of_bending_the_sheet_alone_eV": 2.23}, "path": {"about": "From above to below, in r²SCAN+rVV10, without the finer mesh. Energies count from the landing from above, and the images' include the smearing's entropy.", "steps": [{"minimum_eV": 0.0, "height_A": 2.2, "nearest_neighbours_A": {"Mo": [2.99, 3.02]}}, {"hop": "climbed", "top_eV": 1.18, "images_height_A": [2.2, 1.75, 1.15, 0.64, -0.05, -0.82, -1.54, -2.09, -2.51], "images_eV": [0.0, 0.39, 0.56, 0.65, 0.93, 1.18, 1.0, 0.5, 0.03], "images_cell_moment_muB": [2.0, 2.0, 2.0, 0.0, 0.0, 0.0, 2.0, 2.0, 2.0]}, {"minimum_eV": 0.03, "height_A": -2.51, "nearest_neighbours_A": {"Mo": [3.02, 3.02]}}], "crosses_this_far_from_the_axis_A": 0.5}, "structures": {"about": "Cartesian positions in Å, from r²SCAN+rVV10, of the guest and of 24 of the sheet's atoms about its way.", "cell": [[14.866, 8.583, 0.0], [-14.866, 8.583, 0.0], [0.0, 0.0, 17.0]], "empty": ["Mo 3.38 0.04 -0.09", "Se 4.93 -0.96 1.61", "Se 4.98 -0.91 -1.74", "Se -3.30 1.85 1.64", "Se -3.29 1.95 -1.73", "Se 1.49 -0.78 -1.33", "Mo -1.69 2.83 -0.02", "Se 0.00 1.38 0.90", "Se -1.67 4.69 1.64", "Se -1.63 4.73 -1.67", "Mo 1.69 2.83 -0.02", "Se 3.30 1.85 1.64", "Se 3.29 1.95 -1.73", "Se 1.67 4.68 1.64", "Se 1.63 4.73 -1.67", "Mo -1.67 -2.89 -0.21", "Se 0.00 -3.60 1.54", "Se 0.00 -3.84 -1.81", "Mo 1.67 -2.88 -0.21", "Se 3.24 -3.75 1.56", "Se 3.32 -3.85 -1.78", "Se -3.24 -3.75 1.56", "Mo -3.38 0.04 -0.09", "Se -1.49 -0.77 -1.32"], "landing_from_above": ["Pb 1.72 -0.96 2.15", "Mo 3.36 0.01 -0.15", "Se 4.93 -0.96 1.60", "Se 5.01 -0.96 -1.75", "Se -3.30 1.84 1.67", "Se -3.27 1.93 -1.70", "Se 1.66 -0.89 -1.65", "Mo -1.68 2.81 0.01", "Se 0.05 1.39 0.96", "Se -1.67 4.69 1.65", "Se -1.63 4.71 -1.65", "Mo 1.66 2.90 0.00", "Se 3.28 1.85 1.61", "Se 3.24 1.97 -1.73", "Se 1.67 4.74 1.66", "Se 1.61 4.76 -1.69", "Mo -1.72 -2.87 -0.16", "Se -0.04 -3.62 1.55", "Se -0.02 -3.81 -1.78", "Mo 1.67 -2.87 -0.18", "Se 3.27 -3.76 1.58", "Se 3.35 -3.84 -1.76", "Se -3.29 -3.76 1.59", "Mo -3.36 0.03 -0.06", "Se -1.37 -0.74 -1.17"], "landing_from_below": ["Pb 0.00 1.90 -2.33", "Mo 3.41 0.00 -0.12", "Se 4.94 -0.98 1.62", "Se 5.01 -0.93 -1.75", "Se -3.31 1.82 1.64", "Se -3.30 1.93 -1.73", "Se 1.52 -0.75 -1.38", "Mo -1.69 2.82 -0.01", "Se 0.00 1.55 1.25", "Se -1.65 4.72 1.64", "Se -1.63 4.74 -1.68", "Mo 1.67 2.83 0.00", "Se 3.30 1.81 1.63", "Se 3.29 1.93 -1.72", "Se 1.65 4.73 1.64", "Se 1.63 4.74 -1.68", "Mo -1.64 -2.87 -0.22", "Se 0.00 -3.60 1.53", "Se 0.00 -3.84 -1.84", "Mo 1.65 -2.87 -0.22", "Se 3.23 -3.74 1.54", "Se 3.31 -3.84 -1.78", "Se -3.23 -3.74 1.55", "Mo -3.41 0.01 -0.10", "Se -1.49 -0.73 -1.32"], "top_of_the_path": ["Pb 0.45 0.42 -0.82", "Mo 3.32 -0.11 -0.30", "Se 4.84 -0.98 1.50", "Se 5.06 -0.95 -1.84", "Se -3.34 1.82 1.68", "Se -3.21 1.97 -1.63", "Se 2.01 -1.18 -2.33", "Mo -1.65 2.91 0.14", "Se -0.10 1.77 1.70", "Se -1.70 4.78 1.75", "Se -1.61 4.73 -1.59", "Mo 1.60 2.85 0.03", "Se 3.26 1.71 1.53", "Se 3.25 1.98 -1.74", "Se 1.65 4.69 1.72", "Se 1.59 4.73 -1.62", "Mo -1.70 -2.87 -0.21", "Se 0.07 -3.52 1.43", "Se 0.00 -3.83 -1.84", "Mo 1.75 -2.79 -0.35", "Se 3.24 -3.68 1.47", "Se 3.38 -3.91 -1.85", "Se -3.23 -3.72 1.59", "Mo -3.38 0.00 -0.07", "Se -1.71 -0.91 -1.69"]}, "run_times": ["relaxation with r²SCAN+rVV10 in our DFT code (3 atoms): 7 s on 8 vCPUs (AMD EPYC).", "starting structures, relaxed by the learned potential PET-MAD-S 1.6 (77 atoms): 65 s on 4 vCPUs (AMD EPYC).", "r²SCAN+rVV10 relaxations in our DFT code, with searches for lower electronic states, 34 runs (77 to 78 atoms): 201 to 3,295 s each on 16 vCPUs (AMD EPYC, Intel Xeon).", "a search for resting places and paths, by the learned potential PET-MAD-S 1.6 (78 atoms): 1,314 s on 8 vCPUs (AMD EPYC).", "r²SCAN+rVV10 climbing elastic band in our DFT code, with a search for lower electronic states at its top (78 atoms): 3,275 s on 16 vCPUs (Intel Xeon 6975P-C).", "single points in our DFT code, with searches for lower electronic states, by r²SCAN+rVV10, rev-vdW-DF2, RPBE, 5 runs (1 to 78 atoms): 247 to 2,812 s each on 16 vCPUs (AMD EPYC, AMD EPYC 9755, Intel Xeon).", "HSE06+rVV10 single point in our DFT code, started from r²SCAN+rVV10's, with searches for lower electronic states, 3 runs (78 atoms): 72 to 190 s each on one H100.", "single points in our DFT code, with searches for lower electronic states, by r²SCAN+rVV10 (77 atoms): 778 s on 16 vCPUs (Intel Xeon).", "HSE06+rVV10 single point in our DFT code, started from r²SCAN+rVV10's, with searches for lower electronic states, 2 runs (1 to 77 atoms): 20 to 182 s each on one H200.", "r²SCAN+rVV10 relaxation of the solid metal in our DFT code (1 atoms): 16 s on 8 vCPUs (AMD EPYC)."]}